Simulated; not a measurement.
{"formula": "Ba2Cu5Zn5", "space_group": "Pmmm", "property": "relaxed structure and formation energy", "method": {"name": "r²SCAN", "program": "dft", "known_error": "On alloys and other crystals with few anions or none in our tests, it missed measured formation enthalpies by 0.05 eV per atom and volumes by 1.5% on average. Its competing phases and elements may have used any of our builds. Put on one zero, their energies agreed within 0.13 meV per atom in nine of ten, but about one magnetic run in fifty ended in another state."}, "notes": ["A learned potential took the relaxation's first steps, and DFT finished it. No distortion of lower symmetry was looked for, except any that an order of spins or orbitals brings, so the crystal may be unstable against one.", "The hull is built from a list of measured and predicted phases of these elements, in the same method. Most of those were relaxed by a learned potential and then loosely by DFT, which in a few left the potential's cell as it was.", "In our tests the cohesive energies of 22 transition metals missed by 0.4 eV per atom on average, and a compound carries its elements' errors in proportion.", "The states at the Fermi level are averaged over about 0.1 eV.", "A label such as Ba1 counts that element's sites, in the structure's order.", "The formation energy is relative to bcc Ba, fcc Cu and hcp Zn.", "Our list of phases has no other structure of this formula, so none was compared."], "structure": {"cell": {"a": 4.008, "b": 5.625, "c": 9.698}, "sites": [["Ba", "1a", 0, 0, 0], ["Ba", "1g", 0, 0.5, 0.5], ["Cu", "1d", 0.5, 0, 0.5], ["Cu", "2q", 0, 0, 0.3398], ["Cu", "2r", 0, 0.5, 0.1673], ["Zn", "1f", 0.5, 0.5, 0], ["Zn", "4v", 0.5, 0.2461, 0.254]], "relaxed_in": "r²SCAN", "before_relaxation": {"source": "a calculated one from the Alexandria database", "space_group": "Pmmm", "cell": {"a": 4.175, "b": 5.599, "c": 9.73}, "sites": [["Ba", "1a", 0, 0, 0], ["Ba", "1g", 0, 0.5, 0.5], ["Cu", "1d", 0.5, 0, 0.5], ["Cu", "2q", 0, 0, 0.3403], ["Cu", "2r", 0, 0.5, 0.1668], ["Zn", "1f", 0.5, 0.5, 0], ["Zn", "4v", 0.5, 0.246, 0.2553]]}}, "values": {"formation_energy_eV_per_atom": -0.078, "energy_above_hull_meV_per_atom": 86, "cohesive_energy_eV_per_atom": 2.65, "band_gap_eV": 0.0, "states_at_fermi_level_per_eV_per_atom": 0.47, "unenhanced_sommerfeld_coefficient_mJ_per_K2_per_mol_of_atoms": 1.1, "density_g_per_cm3": 6.98, "volume_Å3_per_atom": 18.22, "magnetic_order": "none", "dimensions_of_bonding": 3, "is_polar": false, "nearest_neighbours_Å": {"Cu–Cu": 2.54, "Cu–Zn": 2.57, "Ba–Cu": 3.21}, "neighbours": {"Ba1": "6 Cu (4 at 3.25 and 2 at 3.30 Å), 12 Zn (4 at 3.45 and 8 at 3.46 Å) and 2 Ba at 4.01 Å", "Ba2": "10 Cu (4 at 3.21, 2 at 3.23 and 4 at 3.45 Å), 8 Zn at 3.43 Å and 2 Ba at 4.01 Å", "Cu1": "4 Cu at 2.54 Å, 4 Zn at 2.76 Å and 4 Ba at 3.45 Å [icosahedron]", "Cu2": "5 Cu (2 at 2.54, 1 at 3.11 and 2 at 3.27 Å), 4 Zn at 2.57 Å and 3 Ba (2 at 3.21 and 1 at 3.30 Å)", "Cu3": "6 Zn (2 at 2.58 and 4 at 2.60 Å), 3 Ba (1 at 3.23 and 2 at 3.25 Å) and 3 Cu (1 at 3.24 and 2 at 3.27 Å)", "Zn1": "4 Cu at 2.58 Å, 4 Zn at 2.85 Å and 4 Ba at 3.45 Å [distorted icosahedron]", "Zn2": "5 Cu (2 at 2.57, 2 at 2.60 and 1 at 2.76 Å), 3 Zn (1 at 2.77, 1 at 2.85 and 1 at 2.86 Å) and 4 Ba (2 at 3.43 and 2 at 3.46 Å) [distorted icosahedron]"}, "lowest_mixture_of_other_formulas": [{"formula": "BaCu2Zn3", "space_group": "Cmcm", "share_of_atoms": 0.75, "formation_energy_eV_per_atom": -0.19, "structure_is_from": "Alexandria"}, {"formula": "BaCu2Zn", "space_group": "R-3m", "share_of_atoms": 0.167, "formation_energy_eV_per_atom": -0.129, "structure_is_from": "Alexandria"}, {"formula": "Cu", "share_of_atoms": 0.083}], "energy_above_that_mixture_meV_per_atom": 86}, "notes_on_the_results": {"notes": ["No lower state came from starting with parallel spins."]}, "run_times": {"relaxation_and_ground_state": ["The learned potential PET-MAD, first guess at the structure, which DFT may not use (12 atoms): 14 s on 4 vCPUs (AMD EPYC).", "r²SCAN single point, 5 runs (12 atoms): from 20 s (140 k-points, light settings) to 56 s (400 k-points) on 4 vCPUs (Intel Xeon), summing to 3.1 min.", "r²SCAN relaxation, 2 runs (12 atoms, 4 steps): 9 s (180 k-points) and 23 s (400 k-points) on 16 vCPUs (Intel Xeon).", "r²SCAN single point with band energies (12 atoms, 210 k-points, bands at 197 k-points): 11 s on 16 vCPUs (AMD EPYC).", "Together these used 25 vCPU-minutes."]}}